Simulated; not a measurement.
{"material": "amorphous SiO₂/largely crystalline HfO₂ with an oxide layer of 50% Al and 50% Ho, at 10.9×10¹⁴ cations/cm²", "family": "thinner and thicker dipole layers between amorphous silica and largely crystalline hafnia", "design": {"dopant": "Al", "codopant": "Ho", "share": 50, "cations": 12}, "added_cations_1e14_per_cm2": {"Al": 5.44, "Ho": 5.44}, "method": "Learned potentials made this structure. NEP89 quenched the two films, and PET-MAD relaxed them, and then, with every mass set to 25 u, melted the middle of the stack at 5000 K, held it at 3200 K for 4.5 ps, cooled it to 1400 K in 9 ps and then to 100 K, and relaxed it. r²SCAN in our DFT code at 500 eV (PAW, Γ point, dipole correction) then relaxed it for up to 12 steps, towards 0.12 eV/Å. Atoms tagged 0 stayed where the potentials put them, and those tagged 2 moved as one body. The undoped stacks' and crystalline oxides' values were calculated beforehand in our DFT code, with the same PAW files. A threshold shift is the vacuum step of a blank, which is the same stack with a layer of HfO₂, less this stack's. The learned potential is poor for open 4f shells, so it melted Y in place of Ho, and only the DFT relaxation tells the two apart. There Ho is trivalent, with its 4f electrons held in the core, so their levels are left out of the gap. The blank's layer has as many cations as this one. What HSE06 adds to the blank is taken from a blank with eight. No cell was tested for whether bonds still join the silica to the hafnia.", "check_against_measurements": "At this dose the method failed its check. With La, Al and Y, mean shifts from the blank were 0.37 V off, where predicting no shift gives 0.29, though the three came out in the measured order. From the stack with no layer, which wasn't the check's zero, they were 0.20 V off. The measured values were interpolated or scaled from other doses, and the other elements and quantities are unchecked at this one. Measured with Al alone, in other stacks: +40 mV for each 10¹⁴/cm² (Suarez-Segovia et al., IEEE Electron Device Letters), and +0.12 V for 0.56 nm of its oxide (Zheng et al., IEEE Transactions on Electron Devices, 2022). No measured shift was compared for Ho.", "limits": "There is no silicon channel, gate metal or fixed charge, and the layer was put at the interface by hand. The potentials have no explicit long-range electrostatics. PET-MAD's energies favour large dipoles more than r²SCAN's do, so it probably exaggerates differences between layers. The slab's free faces can set its gap. The melt's height is fixed by an assumed volume for each oxide, which the added thickness mostly repeats.", "note": "This is one small glass. Its step scatters from glass to glass by 0.6 to 1.2 V, depending on the layer, so only the mean of many is a prediction. A state's shares are as our DFT code divides it among the atoms, and another division would give other shares.", "caution": "Some of these results are doubtful; see the notes after them.", "zero_of_the_shifts": "The blank only adds HfO₂ to HfO₂, which should shift nothing, yet its vacuum step lies 0.41 ± 0.05 V from that of the stack with no layer, for an unknown cause. So the zero of these shifts is unsure by about that much, and those from the blank were mostly more negative than the measured ones. This layer's mean shift is negative from the blank and positive from the stack with no layer, so the calculation doesn't show which way it moves a threshold.", "threshold_shift_of_all_cells_V": {"mean": -0.282, "standard_error": 0.087, "cells": 128, "mean_from_the_stack_with_no_layer": 0.128}, "r2SCAN": {"vacuum_step_hafnia_less_silica_eV": -2.787, "slab_gap_eV": 3.529, "highest_filled_state_shares": {"Si": 0.04, "O": 0.95, "Hf": 0.0, "Al": 0.0, "Ho": 0.02}, "lowest_empty_state_shares": {"Si": 0.0, "O": 0.4, "Hf": 0.6, "Al": 0.0, "Ho": 0.0}, "threshold_shift_V": 0.794, "largest_force_left_eV_per_angstrom": 0.101, "dopants": {"Al": {"effective_coordination_number": 4.24, "oxygen_bond_angstrom": 1.805, "share_of_its_oxygens_on_Si": 0.37, "share_of_its_oxygens_on_Hf": 0.37}, "Ho": {"effective_coordination_number": 4.78, "oxygen_bond_angstrom": 2.217, "share_of_its_oxygens_on_Si": 0.46, "share_of_its_oxygens_on_Hf": 0.46}}, "Si_O_Si_bridges": 39, "oxygens_on_one_Si": 18, "O_O_bonds": 0}, "structure_from_the_learned_potentials": {"cell_angstrom": [10.5, 10.5, 30.0], "elements": "Si Si Si O O Si O Si O O O O O Si O Si O Si O O O Si O O Si O O O O O Si Si Si O Si Si O Si O O O O Si O Si O O O O O Si Si O O O Si Si O O O Si O O Si O O O O O O O O O O Hf O Hf Hf Hf O O Hf O O O O O O Hf Hf O Hf Hf O O Hf Hf O O Hf Hf Hf O O O Hf O Hf O Hf Hf O O O O O Hf O O Hf O O O O O O O O O O Hf O O O O O Hf O O Hf O O O Hf O O Al Al Ho O O O Ho Al Ho O O O O O O Ho O Al Ho O O O Ho O O O Al Al", "tags": "011111111000010101011101111100100011001111100111110000000001000010010111211122221121122112212122121221212111221211121122111121211211222121222221111111111111111111111111111111", "positions_angstrom": [[6.223, 4.49, 6.537], [5.346, 4.379, 9.29], [8.689, 2.467, 10.854], [6.615, 4.603, 15.139], [5.075, 4.435, 12.556], [2.559, 5.369, 9.752], [1.134, 4.859, 9.22], [3.509, 4.831, 12.784], [3.431, 6.191, 13.688], [4.187, 0.811, 5.886], [7.568, 8.087, 5.988], [6.368, 3.982, 8.065], [7.666, 4.291, 5.789], [10.092, 7.986, 14.937], [9.73, 7.758, 7.469], [5.891, 3.158, 11.899], [4.166, 2.169, 8.08], [8.918, 6.281, 17.11], [9.373, 4.705, 7.723], [5.79, 7.314, 14.95], [3.403, 10.376, 12.987], [3.092, 0.14, 11.373], [4.89, 8.663, 6.341], [2.756, 3.766, 13.816], [6.992, 9.344, 11.869], [5.893, 5.762, 9.947], [6.847, 10.41, 10.712], [9.357, 1.528, 11.967], [3.679, 10.112, 8.18], [10.27, 10.38, 7.196], [7.485, 0.214, 9.27], [9.988, 9.17, 8.21], [6.169, 7.696, 6.797], [6.127, 0.39, 8.362], [6.915, 6.999, 9.748], [6.173, 5.966, 15.778], [9.416, 6.224, 5.439], [9.2, 7.764, 5.934], [9.702, 3.521, 10.143], [9.629, 6.928, 13.845], [9.928, 7.29, 16.433], [7.507, 3.319, 11.642], [1.706, 8.23, 10.046], [8.571, 9.499, 8.887], [10.389, 3.931, 8.736], [2.814, 9.129, 10.834], [8.22, 1.629, 9.508], [5.346, 3.163, 10.356], [2.576, 6.969, 9.502], [7.482, 9.372, 17.471], [9.216, 4.729, 6.093], [3.746, 9.859, 6.56], [6.428, 7.874, 8.42], [5.076, 3.48, 5.931], [2.205, 9.547, 6.019], [0.645, 10.102, 5.863], [0.906, 2.618, 6.194], [0.977, 9.071, 8.83], [0.717, 1.18, 5.391], [3.796, 4.731, 8.91], [3.995, 2.358, 6.46], [5.842, 6.102, 6.498], [2.51, 2.918, 6.068], [4.596, 0.791, 8.842], [4.281, 0.718, 10.415], [0.59, 2.769, 7.814], [10.373, 3.712, 5.517], [0.616, 7.771, 11.109], [10.183, 8.895, 5.168], [6.747, 7.858, 11.223], [7.342, 6.652, 16.775], [3.739, 3.458, 17.23], [9.782, 4.65, 23.01], [0.926, 10.111, 16.985], [8.03, 4.506, 19.226], [6.284, 0.841, 19.224], [1.033, 0.515, 23.303], [6.282, 8.424, 24.4], [2.778, 3.177, 24.402], [6.282, 9.898, 23.01], [6.298, 5.749, 19.262], [9.914, 2.11, 20.619], [6.282, 1.925, 22.817], [1.122, 0.74, 21.121], [4.546, 6.401, 21.213], [4.53, 1.881, 24.775], [1.032, 1.886, 24.775], [4.545, 0.812, 21.216], [6.291, 2.119, 20.748], [9.782, 3.179, 24.402], [2.783, 9.9, 23.016], [9.791, 7.049, 20.646], [6.279, 3.176, 24.402], [9.115, 6.294, 18.758], [1.032, 7.134, 24.776], [9.785, 8.428, 24.404], [4.518, 10.147, 19.546], [2.782, 1.928, 22.817], [0.72, 8.055, 19.787], [4.532, 0.514, 23.302], [4.53, 5.762, 23.295], [7.887, 10.039, 19.375], [6.285, 7.174, 22.813], [4.546, 3.28, 20.245], [8.028, 1.881, 24.773], [3.852, 1.494, 16.81], [3.091, 8.872, 19.977], [2.737, 2.216, 20.744], [8.033, 7.131, 24.769], [1.031, 5.767, 23.299], [6.394, 7.12, 20.696], [1.028, 4.328, 24.828], [3.158, 5.803, 19.063], [1.122, 3.22, 20.667], [4.516, 10.161, 17.535], [4.53, 4.322, 24.823], [4.678, 4.647, 18.62], [7.988, 3.215, 20.755], [9.788, 1.93, 22.818], [2.783, 8.426, 24.402], [5.888, 9.633, 12.992], [9.76, 3.406, 18.953], [7.902, 0.714, 21.191], [2.714, 0.684, 15.451], [8.03, 4.323, 24.824], [8.066, 5.854, 21.121], [9.784, 9.9, 23.015], [5.877, 8.659, 19.497], [7.717, 0.994, 14.335], [6.281, 4.648, 23.01], [2.628, 6.971, 20.542], [8.244, 8.418, 20.522], [4.533, 7.129, 24.768], [2.781, 7.177, 22.815], [9.793, 7.18, 22.816], [6.637, 3.469, 18.202], [8.031, 5.762, 23.297], [0.97, 5.976, 21.216], [2.779, 4.65, 23.013], [8.032, 0.512, 23.302], [4.534, 9.571, 24.827], [8.03, 9.572, 24.828], [1.034, 9.576, 24.832], [5.591, 8.603, 16.677], [4.866, 5.858, 16.805], [3.627, 8.568, 15.762], [0.123, 3.861, 17.41], [7.928, 10.238, 15.89], [2.85, 5.088, 15.784], [2.976, 1.106, 18.995], [1.907, 1.208, 11.463], [1.145, 8.462, 14.752], [1.179, 10.042, 19.175], [5.954, 0.715, 14.042], [9.254, 7.272, 11.761], [5.405, 1.757, 15.61], [0.754, 2.447, 16.663], [0.057, 0.928, 14.366], [9.671, 0.506, 19.316], [2.75, 5.005, 11.351], [8.763, 1.136, 16.649], [1.96, 1.658, 13.522], [8.532, 9.41, 12.427], [9.132, 0.46, 13.345], [7.317, 2.839, 16.122], [8.968, 4.632, 16.892], [5.539, 1.897, 12.812], [9.14, 9.322, 15.023], [4.14, 8.278, 13.629], [6.186, 9.895, 15.41], [8.434, 6.579, 9.879], [1.192, 5.123, 16.945], [2.094, 9.496, 15.782], [10.486, 0.98, 16.182]]}, "structure_after_r2SCAN": {"cell_angstrom": [10.5, 10.5, 30.0], "elements": "Si Si Si O O Si O Si O O O O O Si O Si O Si O O O Si O O Si O O O O O Si Si Si O Si Si O Si O O O O Si O Si O O O O O Si Si O O O Si Si O O O Si O O Si O O O O O O O O O O Hf O Hf Hf Hf O O Hf O O O O O O Hf Hf O Hf Hf O O Hf Hf O O Hf Hf Hf O O O Hf O Hf O Hf Hf O O O O O Hf O O Hf O O O O O O O O O O Hf O O O O O Hf O O Hf O O O Hf O O Al Al Ho O O O Ho Al Ho O O O O O O Ho O Al Ho O O O Ho O O O Al Al", "tags": "011111111000010101011101111100100011001111100111110000000001000010010111211122221121122112212122121221212111221211121122111121211211222121222221111111111111111111111111111111", "positions_angstrom": [[6.223, 4.49, 6.537], [5.305, 4.385, 9.237], [8.697, 2.446, 10.779], [6.728, 4.688, 14.873], [5.128, 4.494, 12.475], [2.569, 5.374, 9.642], [1.123, 4.886, 9.179], [3.556, 4.871, 12.652], [3.446, 6.244, 13.527], [4.187, 0.811, 5.886], [7.568, 8.087, 5.988], [6.368, 3.982, 8.065], [7.666, 4.291, 5.789], [10.145, 8.1, 14.754], [9.73, 7.758, 7.469], [5.888, 3.185, 11.819], [4.166, 2.169, 8.08], [8.986, 6.395, 16.844], [9.373, 4.705, 7.723], [5.85, 7.399, 14.661], [3.354, 10.395, 12.918], [3.063, 0.116, 11.302], [4.89, 8.663, 6.341], [2.8, 3.818, 13.695], [6.994, 9.369, 11.775], [5.802, 5.77, 9.93], [6.909, 10.506, 10.687], [9.37, 1.473, 11.851], [3.679, 10.112, 8.18], [10.27, 10.38, 7.196], [7.51, 0.247, 9.218], [9.988, 9.17, 8.21], [6.169, 7.696, 6.797], [6.127, 0.39, 8.362], [6.852, 6.983, 9.736], [6.26, 6.055, 15.479], [9.416, 6.224, 5.439], [9.2, 7.764, 5.934], [9.732, 3.529, 10.154], [9.624, 6.978, 13.758], [9.984, 7.484, 16.279], [7.504, 3.278, 11.573], [1.715, 8.195, 10.004], [8.571, 9.499, 8.887], [10.389, 3.931, 8.736], [2.819, 9.072, 10.839], [8.249, 1.668, 9.395], [5.297, 3.171, 10.304], [2.609, 6.976, 9.419], [7.577, 9.418, 17.25], [9.216, 4.729, 6.093], [3.746, 9.859, 6.56], [6.428, 7.874, 8.42], [5.076, 3.48, 5.931], [2.205, 9.547, 6.019], [0.645, 10.102, 5.863], [0.906, 2.618, 6.194], [0.977, 9.071, 8.83], [0.717, 1.18, 5.391], [3.779, 4.724, 8.777], [3.995, 2.358, 6.46], [5.842, 6.102, 6.498], [2.51, 2.918, 6.068], [4.596, 0.791, 8.842], [4.3, 0.679, 10.413], [0.59, 2.769, 7.814], [10.373, 3.712, 5.517], [0.632, 7.683, 11.051], [10.183, 8.895, 5.168], [6.642, 7.902, 11.154], [7.412, 6.75, 16.49], [3.771, 3.579, 16.975], [9.856, 4.782, 22.716], [1.023, 10.207, 16.747], [8.09, 4.594, 18.922], [6.354, 0.916, 18.942], [1.107, 0.647, 23.009], [6.356, 8.555, 24.106], [2.852, 3.308, 24.108], [6.356, 10.029, 22.717], [6.371, 5.839, 18.979], [9.986, 2.215, 20.32], [6.355, 2.056, 22.523], [1.206, 0.854, 20.837], [4.616, 6.489, 20.93], [4.604, 2.012, 24.481], [1.106, 2.017, 24.481], [4.618, 0.92, 20.932], [6.357, 2.218, 20.442], [9.856, 3.31, 24.108], [2.857, 10.032, 22.722], [9.86, 7.15, 20.345], [6.353, 3.307, 24.108], [9.169, 6.389, 18.496], [1.106, 7.265, 24.482], [9.859, 8.559, 24.11], [4.589, 10.228, 19.268], [2.856, 2.059, 22.523], [0.783, 8.165, 19.501], [4.606, 0.645, 23.008], [4.603, 5.893, 23.001], [7.977, 10.135, 19.096], [6.359, 7.305, 22.519], [4.615, 3.387, 19.96], [8.102, 2.012, 24.479], [3.902, 1.597, 16.612], [3.147, 8.986, 19.74], [2.814, 2.326, 20.45], [8.107, 7.262, 24.475], [1.105, 5.898, 23.005], [6.469, 7.207, 20.403], [1.102, 4.459, 24.535], [3.253, 5.951, 18.747], [1.198, 3.322, 20.38], [4.553, 10.217, 17.279], [4.604, 4.453, 24.529], [4.752, 4.75, 18.331], [8.047, 3.317, 20.462], [9.862, 2.061, 22.524], [2.856, 8.557, 24.108], [5.883, 9.703, 12.878], [9.833, 3.508, 18.684], [7.972, 0.826, 20.907], [2.785, 0.817, 15.253], [8.104, 4.454, 24.53], [8.14, 5.958, 20.847], [9.858, 10.032, 22.721], [5.922, 8.731, 19.217], [7.763, 1.068, 14.173], [6.355, 4.779, 22.716], [2.696, 7.076, 20.242], [8.304, 8.513, 20.245], [4.607, 7.26, 24.475], [2.854, 7.308, 22.521], [9.866, 7.311, 22.522], [6.693, 3.546, 17.918], [8.104, 5.894, 23.004], [1.044, 6.087, 20.926], [2.853, 4.781, 22.72], [8.105, 0.643, 23.008], [4.608, 9.702, 24.533], [8.104, 9.704, 24.534], [1.108, 9.707, 24.538], [5.624, 8.653, 16.425], [4.958, 5.939, 16.517], [3.692, 8.652, 15.488], [0.186, 3.984, 17.145], [7.989, 10.329, 15.718], [2.903, 5.179, 15.567], [3.054, 1.2, 18.719], [1.885, 1.191, 11.332], [1.181, 8.575, 14.513], [1.265, 10.136, 18.913], [5.99, 0.769, 13.908], [9.246, 7.29, 11.679], [5.504, 1.832, 15.485], [0.832, 2.548, 16.468], [0.126, 1.019, 14.203], [9.767, 0.59, 19.057], [2.803, 4.989, 11.227], [8.832, 1.224, 16.474], [1.983, 1.755, 13.344], [8.539, 9.371, 12.313], [9.189, 0.418, 13.237], [7.392, 2.912, 15.831], [9.027, 4.742, 16.638], [5.483, 1.952, 12.742], [9.207, 9.463, 14.789], [4.16, 8.315, 13.361], [6.265, 9.975, 15.246], [8.356, 6.53, 9.894], [1.213, 5.268, 16.68], [2.174, 9.612, 15.497], [10.559, 1.083, 16.0]]}, "notes_on_the_results": {"known_limit": "Where our DFT code holds a lanthanide's 4f shell in the core, it uses pslibrary's PAW files with an added f projector. That projector was set by agreement with VASP, so a repeat in VASP isn't wholly independent. "}, "run_times": ["melt and quench of 2 cells with the learned potential PET-MAD, 64 runs (174 atoms): 2,247 to 5,195 s each on 4 vCPUs (AMD EPYC, Intel Xeon).", "r²SCAN relaxation in our DFT code, 128 runs (174 atoms): 154 to 872 s each on 16 vCPUs (AMD EPYC, Intel Xeon).", "HSE06 single point in our DFT code, 4 runs (174 atoms): 819 to 1,365 s each on 16 vCPUs (AMD EPYC, Intel Xeon)."]}